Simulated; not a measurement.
{"material": "amorphous Ca₀.₇Si₀.₃O₁.₃ on Ga₂AsP", "family": "amorphous insulators on silicon, germanium and other cubic channels", "design": {"channel": "Ga2AsP", "host": "Ca", "guest": "Si", "share": 0.3, "nitrogen": 0}, "what": "one periodic stack of amorphous Ca₀.₇Si₀.₃O₁.₃ and Ga₂AsP(001), with two interfaces", "formula": "Ca42Ga48As20O90P20Si18", "method": "A stack is periodic, with two abrupt interfaces on Ga₂AsP(001), and has no native oxide, interlayer, hydrogen or fixed charge. Both of the channel's faces end in Ga. The insulator has just enough extra anions to take the electrons of the faces' cut bonds. The channel is an unstrained, ordered cell of eight atoms, and not a random alloy. The insulator was melted and quenched between the faces by the learned potential PET-MAD, with every mass set to 25 u, under restraints that keep the channel whole, its back bonds free of anions, the anions apart and the film unpolarised. Then r²SCAN relaxed it for up to about eight steps at one k-point, with the channel's inner planes held, and lined up the two sides by the potentials at their atoms. The insulator's edges are medians over 6 cells of the glass alone, which PET-MAD quenched and r²SCAN relaxed. They are from PBE0 with 1/ε∞ of exact exchange, in one snapshot of PET-MAD's zero-point and 300 K vibrations. The channel's edges are HSE06's at r²SCAN's lattice, with the valence edge raised as spin–orbit coupling raises r²SCAN's. The code is our DFT code, but for the channel's lattice and spin–orbit shift and the glass's ε∞, which are VASP's.", "check_against_measurements": {"summary": "This method failed its check, against internal photoemission from one group on 12 channels and photoemission from seven groups on silicon. Between channels, a change in the insulator's conduction edge over the channel's valence edge was 0.68 eV off (root mean square), where 0.5 was allowed and predicting no change gives 0.70. A change of insulator was 0.69 eV off for electrons, against 0.64, and 0.87 for holes, against 0.92. Without silica, both were about twice as far off as predicting no change. Against internal photoemission, the conduction edges of insulators other than silica lay 0.5 eV too low on silicon, on average, and 0.5 eV too high on germanium. Barriers for holes were 0.7 eV too high on average, and Al₂O₃'s and HfO₂'s on silicon 0.9 to 2.3 eV too high. Nine of the alloy channels weren't compared, SiGe among them. The channel's gap, which the barrier for electrons subtracts, is unchecked, as are the density, the permittivity and the bonds.", "properties": {}}, "caveats": ["The potential feels no long-range field, and it sets where the ions near the interface end up, and so the interface's dipole. Melting eight pairs again in r²SCAN moved their mean barriers by up to 0.7 eV, and the standard errors leave that out.", "A stack has a gap if r²SCAN gives it over 0.3 eV at its one k-point. The others are averaged in, and the mean is unsound if they are the majority.", "By our own rule, a cell is partly crystallised if its cations' strongest Bragg peak is over half a perfect crystal's. Glassy ones have 0.15 to 0.4 of it, and some lie between.", "The hybrid's gaps of these glasses can miss those of real films by about 2 eV either way. Silica's is 9.9 eV against a measured 8.9 (Afanas'ev and Stesmans, 2000)."], "this_stack": {"electron_barrier_ev": 1.805, "hole_barrier_ev": 2.718, "r2scan_gap_at_one_k_point_ev": 2.101}, "mean_of_all_stacks": {"electron_barrier_ev": 1.758, "hole_barrier_ev": 2.765, "percent_with_a_gap": 100.0}, "partly_crystallised": false, "strongest_bragg_peak_of_the_cations": 0.214, "mean_atom_of_the_channel_faces": {"bonds_to_insulator_anions": 2.0, "bonds_to_insulator_cations": 0.0, "bonds_along_the_face": 0.0, "share_with_under_four_bonds": 0.0}, "largest_force_left_ev_angstrom": 0.112, "quench_ps": 13.8, "structure_from_learned_potential": {"lattice_angstrom": [[11.115, 0.0, 0.0], [0.0, 11.115, 0.0], [0.0, 0.0, 34.336]], "sites_fractional": [["Ga", 0.0108, 0.9941, 0.4117], ["Ga", 0.2714, 0.293, 0.4065], ["Ga", 0.9981, 0.4945, 0.4027], ["Ga", 0.2237, 0.704, 0.4093], ["Ga", 0.527, 0.9717, 0.4044], ["Ga", 0.7812, 0.2898, 0.4072], ["Ga", 0.48, 0.5015, 0.3993], ["Ga", 0.8087, 0.7668, 0.4088], ["P", 0.129, 0.3762, 0.3633], ["As", 0.3864, 0.125, 0.3724], ["P", 0.1348, 0.8722, 0.3703], ["As", 0.3632, 0.6285, 0.3596], ["P", 0.6298, 0.3842, 0.3662], ["As", 0.883, 0.1288, 0.3702], ["P", 0.6482, 0.8607, 0.3637], ["As", 0.8856, 0.6272, 0.3617], ["Ga", 0.0055, 0.247, 0.3248], ["Ga", 0.2537, 0.0022, 0.328], ["Ga", 0.0132, 0.7576, 0.3243], ["Ga", 0.2417, 0.4985, 0.3211], ["Ga", 0.5064, 0.2493, 0.3264], ["Ga", 0.7511, 0.0045, 0.3255], ["Ga", 0.5104, 0.7527, 0.3236], ["Ga", 0.7463, 0.505, 0.3236], ["P", 0.125, 0.125, 0.2833], ["As", 0.375, 0.375, 0.2833], ["P", 0.125, 0.625, 0.2833], ["As", 0.375, 0.875, 0.2833], ["P", 0.625, 0.125, 0.2833], ["As", 0.875, 0.375, 0.2833], ["P", 0.625, 0.625, 0.2833], ["As", 0.875, 0.875, 0.2833], ["Ga", 0.0044, 0.0, 0.2428], ["Ga", 0.2456, 0.25, 0.2428], ["Ga", 0.0044, 0.5, 0.2428], ["Ga", 0.2456, 0.75, 0.2428], ["Ga", 0.5044, 0.0, 0.2428], ["Ga", 0.7456, 0.25, 0.2428], ["Ga", 0.5044, 0.5, 0.2428], ["Ga", 0.7456, 0.75, 0.2428], ["P", 0.125, 0.375, 0.2023], ["As", 0.375, 0.125, 0.2023], ["P", 0.125, 0.875, 0.2023], ["As", 0.375, 0.625, 0.2023], ["P", 0.625, 0.375, 0.2023], ["As", 0.875, 0.125, 0.2023], ["P", 0.625, 0.875, 0.2023], ["As", 0.875, 0.625, 0.2023], ["Ga", 0.0044, 0.25, 0.1619], ["Ga", 0.2456, 0.0, 0.1619], ["Ga", 0.0044, 0.75, 0.1619], ["Ga", 0.2456, 0.5, 0.1619], ["Ga", 0.5044, 0.25, 0.1619], ["Ga", 0.7456, 0.0, 0.1619], ["Ga", 0.5044, 0.75, 0.1619], ["Ga", 0.7456, 0.5, 0.1619], ["P", 0.125, 0.125, 0.1214], ["As", 0.375, 0.375, 0.1214], ["P", 0.125, 0.625, 0.1214], ["As", 0.375, 0.875, 0.1214], ["P", 0.625, 0.125, 0.1214], ["As", 0.875, 0.375, 0.1214], ["P", 0.625, 0.625, 0.1214], ["As", 0.875, 0.875, 0.1214], ["Ga", 0.0065, 0.9969, 0.0807], ["Ga", 0.2487, 0.2473, 0.0822], ["Ga", 0.0074, 0.4967, 0.081], ["Ga", 0.2472, 0.7471, 0.0805], ["Ga", 0.5082, 0.9993, 0.0787], ["Ga", 0.7452, 0.2495, 0.0802], ["Ga", 0.5051, 0.5006, 0.0815], ["Ga", 0.7427, 0.7543, 0.0806], ["P", 0.1166, 0.3557, 0.0418], ["As", 0.3914, 0.1442, 0.0403], ["P", 0.1328, 0.874, 0.0398], ["As", 0.361, 0.6068, 0.0395], ["P", 0.6406, 0.3927, 0.0405], ["As", 0.8704, 0.115, 0.0405], ["P", 0.6241, 0.8676, 0.0343], ["As", 0.8873, 0.6379, 0.0431], ["Ga", 0.0184, 0.2099, 0.9993], ["Ga", 0.2512, 0.0166, 0.0061], ["Ga", 0.9944, 0.7679, 0.9984], ["Ga", 0.2434, 0.4554, 0.9989], ["Ga", 0.4952, 0.3107, 0.9999], ["Ga", 0.7804, 0.9743, 0.9942], ["Ga", 0.5146, 0.7017, 0.0016], ["Ga", 0.7629, 0.5308, 0.9996], ["Ca", 0.7869, 0.3571, 0.639], ["Ca", 0.8547, 0.7524, 0.7282], ["Ca", 0.9932, 0.0201, 0.5167], ["Ca", 0.274, 0.678, 0.8909], ["O", 0.2097, 0.8474, 0.6646], ["Si", 0.1801, 0.1661, 0.4759], ["Si", 0.2867, 0.3849, 0.6515], ["Si", 0.6484, 0.3869, 0.856], ["Ca", 0.5512, 0.5775, 0.6445], ["Ca", 0.2353, 0.4993, 0.4781], ["Ca", 0.2642, 0.9312, 0.7195], ["O", 0.1265, 0.8882, 0.7694], ["O", 0.8859, 0.9929, 0.5805], ["O", 0.3839, 0.1268, 0.9141], ["O", 0.435, 0.9767, 0.7629], ["Si", 0.4613, 0.7294, 0.4537], ["O", 0.8711, 0.4163, 0.4287], ["Si", 0.4881, 0.4243, 0.5461], ["Ca", 0.0711, 0.5249, 0.6881], ["O", 0.5427, 0.6194, 0.434], ["Si", 0.0987, 0.4568, 0.8602], ["Si", 0.8563, 0.0842, 0.6192], ["O", 0.4533, 0.1935, 0.7362], ["O", 0.3139, 0.8866, 0.9092], ["O", 0.4518, 0.5957, 0.7137], ["O", 0.5071, 0.2884, 0.5625], ["Ca", 0.3018, 0.2129, 0.5615], ["Ca", 0.5405, 0.0689, 0.9592], ["O", 0.1317, 0.8206, 0.5826], ["Ca", 0.1133, 0.9584, 0.8397], ["Ca", 0.7148, 0.9143, 0.8936], ["Ca", 0.4534, 0.3213, 0.9105], ["Si", 0.4897, 0.0524, 0.7256], ["Ca", 0.3712, 0.9501, 0.5046], ["Ca", 0.1406, 0.6893, 0.7919], ["O", 0.8768, 0.3259, 0.7614], ["O", 0.4262, 0.0013, 0.6856], ["Ca", 0.0681, 0.2067, 0.6606], ["O", 0.4902, 0.535, 0.5777], ["O", 0.16, 0.0627, 0.896], ["O", 0.7691, 0.3092, 0.8649], ["Ca", 0.6589, 0.7019, 0.8289], ["O", 0.2326, 0.5219, 0.6397], ["O", 0.7501, 0.7199, 0.885], ["Ca", 0.9775, 0.0227, 0.9289], ["Ca", 0.8595, 0.5212, 0.7968], ["O", 0.3276, 0.7626, 0.5503], ["O", 0.8882, 0.5399, 0.7309], ["O", 0.4587, 0.6722, 0.861], ["O", 0.7901, 0.692, 0.4571], ["O", 0.711, 0.0761, 0.6253], ["O", 0.8844, 0.8244, 0.5287], ["O", 0.1252, 0.0902, 0.7266], ["Ca", 0.3201, 0.8971, 0.6094], ["O", 0.6648, 0.4913, 0.8226], ["O", 0.8077, 0.063, 0.492], ["O", 0.9067, 0.8849, 0.9744], ["Ca", 0.7918, 0.1332, 0.7362], ["O", 0.0189, 0.0815, 0.7966], ["O", 0.9018, 0.2204, 0.6113], ["O", 0.1423, 0.7618, 0.8514], ["O", 0.9129, 0.9576, 0.7417], ["O", 0.5723, 0.446, 0.5079], ["O", 0.6097, 0.4457, 0.8983], ["Si", 0.3023, 0.0296, 0.8909], ["Ca", 0.7187, 0.8626, 0.4883], ["O", 0.0176, 0.5293, 0.8963], ["Si", 0.1822, 0.7748, 0.5408], ["Si", 0.044, 0.0061, 0.7568], ["O", 0.2101, 0.3454, 0.6911], ["O", 0.8762, 0.4815, 0.9596], ["O", 0.6199, 0.9076, 0.8322], ["O", 0.3781, 0.9385, 0.98], ["Ca", 0.8212, 0.9371, 0.8083], ["O", 0.7479, 0.1196, 0.7977], ["O", 0.1786, 0.297, 0.4527], ["O", 0.3969, 0.0288, 0.5662], ["O", 0.9468, 0.6829, 0.6652], ["O", 0.1011, 0.6002, 0.4323], ["O", 0.1292, 0.4573, 0.9578], ["Ca", 0.5233, 0.7355, 0.5614], ["O", 0.4376, 0.8571, 0.4307], ["Si", 0.3468, 0.5768, 0.7465], ["O", 0.3207, 0.6788, 0.4551], ["O", 0.1404, 0.6372, 0.5272], ["O", 0.9424, 0.3575, 0.6848], ["O", 0.3563, 0.6634, 0.7851], ["Ca", 0.5158, 0.3798, 0.7184], ["O", 0.527, 0.3062, 0.845], ["O", 0.3225, 0.1302, 0.4775], ["O", 0.2395, 0.2894, 0.6188], ["O", 0.7559, 0.5578, 0.6309], ["Ca", 0.4779, 0.2727, 0.4787], ["O", 0.6357, 0.6128, 0.9785], ["O", 0.3641, 0.376, 0.9724], ["O", 0.3861, 0.3977, 0.4296], ["O", 0.6324, 0.0317, 0.7184], ["Ca", 0.5913, 0.6417, 0.9139], ["O", 0.6757, 0.8816, 0.5593], ["Si", 0.8177, 0.8645, 0.5684], ["O", 0.0487, 0.5213, 0.821], ["O", 0.7451, 0.0505, 0.9477], ["O", 0.943, 0.0348, 0.6538], ["Ca", 0.1487, 0.2545, 0.9221], ["O", 0.9177, 0.8733, 0.4335], ["O", 0.5239, 0.7705, 0.4943], ["Ca", 0.3169, 0.6854, 0.67], ["Ca", 0.4173, 0.5012, 0.8272], ["Ca", 0.7035, 0.5139, 0.4633], ["Ca", 0.5882, 0.096, 0.5665], ["Si", 0.4129, 0.8551, 0.9429], ["Ca", 0.2576, 0.2539, 0.7462], ["Ca", 0.0311, 0.8541, 0.6368], ["O", 0.5747, 0.1066, 0.501], ["Si", 0.6884, 0.1105, 0.4711], ["Ca", 0.4227, 0.8454, 0.8185], ["O", 0.6877, 0.2461, 0.4509], ["O", 0.5464, 0.8881, 0.9293], ["Ca", 0.7757, 0.2967, 0.9321], ["Si", 0.8143, 0.6851, 0.6443], ["O", 0.1419, 0.1095, 0.9795], ["O", 0.4133, 0.7128, 0.9535], ["O", 0.7187, 0.3698, 0.7043], ["O", 0.4309, 0.4016, 0.6587], ["O", 0.5825, 0.2615, 0.9575], ["Ca", 0.9036, 0.2303, 0.8219], ["O", 0.0667, 0.3161, 0.8637], ["O", 0.469, 0.7582, 0.6282], ["Ca", 0.5577, 0.1025, 0.8136], ["O", 0.2434, 0.48, 0.8684], ["O", 0.3587, 0.4372, 0.7629], ["O", 0.653, 0.0089, 0.4381], ["O", 0.0899, 0.0711, 0.4526], ["Si", 0.0091, 0.5326, 0.9445], ["O", 0.1508, 0.8682, 0.5059], ["O", 0.723, 0.7531, 0.6742], ["O", 0.8378, 0.775, 0.6058], ["O", 0.8378, 0.7249, 0.7943], ["Si", 0.8543, 0.3996, 0.7213], ["Ca", 0.2729, 0.558, 0.575], ["Ca", 0.607, 0.9203, 0.6606], ["O", 0.2149, 0.6118, 0.7276], ["Ca", 0.9476, 0.7292, 0.8753], ["O", 0.3329, 0.0116, 0.8453], ["O", 0.9638, 0.228, 0.9487], ["O", 0.9181, 0.9366, 0.8711], ["Ca", 0.9957, 0.7308, 0.4805], ["O", 0.3434, 0.4191, 0.5301], ["O", 0.1332, 0.1717, 0.5204], ["O", 0.03, 0.6749, 0.9544]]}, "structure_after_r2scan": {"lattice_angstrom": [[11.115, 0.0, 0.0], [0.0, 11.115, 0.0], [0.0, 0.0, 34.336]], "sites_fractional": [["Ga", 0.0007, 0.9913, 0.4106], ["Ga", 0.2627, 0.29, 0.4058], ["Ga", 0.9896, 0.4929, 0.4013], ["Ga", 0.2133, 0.703, 0.4083], ["Ga", 0.5163, 0.9705, 0.4038], ["Ga", 0.7738, 0.2899, 0.4069], ["Ga", 0.472, 0.4979, 0.3988], ["Ga", 0.7955, 0.7667, 0.4073], ["P", 0.1231, 0.375, 0.3625], ["As", 0.3801, 0.1243, 0.3721], ["P", 0.129, 0.8714, 0.3698], ["As", 0.3573, 0.6281, 0.3594], ["P", 0.6247, 0.3836, 0.3657], ["As", 0.8765, 0.1289, 0.3699], ["P", 0.6417, 0.8622, 0.3632], ["As", 0.8789, 0.628, 0.3608], ["Ga", 0.002, 0.2442, 0.3244], ["Ga", 0.25, 0.0003, 0.3275], ["Ga", 0.011, 0.7556, 0.3241], ["Ga", 0.2389, 0.4961, 0.3209], ["Ga", 0.5042, 0.2474, 0.3263], ["Ga", 0.7489, 0.0038, 0.3252], ["Ga", 0.5073, 0.7502, 0.3236], ["Ga", 0.7434, 0.503, 0.3233], ["P", 0.125, 0.125, 0.2833], ["As", 0.375, 0.375, 0.2833], ["P", 0.125, 0.625, 0.2833], ["As", 0.375, 0.875, 0.2833], ["P", 0.625, 0.125, 0.2833], ["As", 0.875, 0.375, 0.2833], ["P", 0.625, 0.625, 0.2833], ["As", 0.875, 0.875, 0.2833], ["Ga", 0.0044, 0.0, 0.2428], ["Ga", 0.2456, 0.25, 0.2428], ["Ga", 0.0044, 0.5, 0.2428], ["Ga", 0.2456, 0.75, 0.2428], ["Ga", 0.5044, 0.0, 0.2428], ["Ga", 0.7456, 0.25, 0.2428], ["Ga", 0.5044, 0.5, 0.2428], ["Ga", 0.7456, 0.75, 0.2428], ["P", 0.125, 0.375, 0.2023], ["As", 0.375, 0.125, 0.2023], ["P", 0.125, 0.875, 0.2023], ["As", 0.375, 0.625, 0.2023], ["P", 0.625, 0.375, 0.2023], ["As", 0.875, 0.125, 0.2023], ["P", 0.625, 0.875, 0.2023], ["As", 0.875, 0.625, 0.2023], ["Ga", 0.0044, 0.25, 0.1619], ["Ga", 0.2456, 0.0, 0.1619], ["Ga", 0.0044, 0.75, 0.1619], ["Ga", 0.2456, 0.5, 0.1619], ["Ga", 0.5044, 0.25, 0.1619], ["Ga", 0.7456, 0.0, 0.1619], ["Ga", 0.5044, 0.75, 0.1619], ["Ga", 0.7456, 0.5, 0.1619], ["P", 0.125, 0.125, 0.1214], ["As", 0.375, 0.375, 0.1214], ["P", 0.125, 0.625, 0.1214], ["As", 0.375, 0.875, 0.1214], ["P", 0.625, 0.125, 0.1214], ["As", 0.875, 0.375, 0.1214], ["P", 0.625, 0.625, 0.1214], ["As", 0.875, 0.875, 0.1214], ["Ga", 0.0037, 0.9997, 0.0806], ["Ga", 0.2456, 0.2499, 0.0813], ["Ga", 0.006, 0.4977, 0.0806], ["Ga", 0.2467, 0.7479, 0.0802], ["Ga", 0.5058, 0.0013, 0.0782], ["Ga", 0.744, 0.2502, 0.0796], ["Ga", 0.503, 0.5023, 0.0807], ["Ga", 0.7405, 0.7546, 0.0806], ["P", 0.1097, 0.3553, 0.0404], ["As", 0.3894, 0.1471, 0.0391], ["P", 0.1328, 0.8797, 0.0406], ["As", 0.3551, 0.6048, 0.0384], ["P", 0.6394, 0.3948, 0.0392], ["As", 0.863, 0.1115, 0.0394], ["P", 0.6179, 0.8647, 0.0342], ["As", 0.8852, 0.6399, 0.0431], ["Ga", 0.0058, 0.2098, 0.9973], ["Ga", 0.2441, 0.0243, 0.0045], ["Ga", 0.998, 0.7714, 0.0001], ["Ga", 0.2374, 0.4519, 0.9967], ["Ga", 0.4951, 0.3107, 0.9981], ["Ga", 0.7727, 0.9641, 0.9938], ["Ga", 0.5053, 0.7036, 0.0001], ["Ga", 0.7566, 0.5393, 0.9989], ["Ca", 0.7591, 0.3504, 0.6354], ["Ca", 0.8273, 0.7494, 0.726], ["Ca", 0.9792, 0.0143, 0.5159], ["Ca", 0.2437, 0.6802, 0.8891], ["O", 0.1849, 0.8384, 0.6613], ["Si", 0.1667, 0.1633, 0.4747], ["Si", 0.2589, 0.3774, 0.6492], ["Si", 0.6221, 0.3906, 0.8522], ["Ca", 0.5302, 0.5746, 0.6445], ["Ca", 0.2231, 0.4953, 0.4755], ["Ca", 0.2338, 0.925, 0.716], ["O", 0.0934, 0.8833, 0.7648], ["O", 0.8631, 0.986, 0.5787], ["O", 0.3624, 0.1251, 0.9127], ["O", 0.3996, 0.9673, 0.7601], ["Si", 0.4483, 0.7259, 0.4526], ["O", 0.8642, 0.4157, 0.428], ["Si", 0.4713, 0.4199, 0.5456], ["Ca", 0.0441, 0.5187, 0.6856], ["O", 0.5306, 0.6147, 0.4345], ["Si", 0.0692, 0.4653, 0.8586], ["Si", 0.8315, 0.0746, 0.6176], ["O", 0.4308, 0.1851, 0.7353], ["O", 0.292, 0.8865, 0.9083], ["O", 0.4251, 0.5886, 0.7107], ["O", 0.4884, 0.2844, 0.5625], ["Ca", 0.2839, 0.2073, 0.56], ["Ca", 0.5337, 0.0645, 0.9582], ["O", 0.107, 0.8255, 0.579], ["Ca", 0.0876, 0.9613, 0.8369], ["Ca", 0.6927, 0.91, 0.8899], ["Ca", 0.441, 0.3147, 0.9103], ["Si", 0.4606, 0.0429, 0.724], ["Ca", 0.3475, 0.9415, 0.503], ["Ca", 0.1166, 0.6865, 0.7881], ["O", 0.8473, 0.3227, 0.7582], ["O", 0.3978, 0.9974, 0.6833], ["Ca", 0.04, 0.2007, 0.6589], ["O", 0.4687, 0.5306, 0.5772], ["O", 0.1363, 0.0613, 0.894], ["O", 0.7542, 0.331, 0.8584], ["Ca", 0.6254, 0.7034, 0.8256], ["O", 0.204, 0.5137, 0.6368], ["O", 0.7241, 0.7162, 0.8801], ["Ca", 0.9501, 0.0182, 0.9264], ["Ca", 0.8218, 0.514, 0.7942], ["O", 0.3052, 0.7553, 0.5501], ["O", 0.8527, 0.5367, 0.7281], ["O", 0.4311, 0.6734, 0.8593], ["O", 0.7742, 0.6914, 0.4551], ["O", 0.6868, 0.0629, 0.6242], ["O", 0.8661, 0.8189, 0.5266], ["O", 0.0964, 0.0856, 0.7227], ["Ca", 0.2968, 0.8926, 0.6076], ["O", 0.6225, 0.4938, 0.8178], ["O", 0.7992, 0.0596, 0.4897], ["O", 0.9054, 0.8822, 0.9752], ["Ca", 0.7561, 0.132, 0.7338], ["O", 0.9932, 0.0807, 0.7929], ["O", 0.8737, 0.2117, 0.6097], ["O", 0.1232, 0.7663, 0.8462], ["O", 0.8804, 0.9584, 0.739], ["O", 0.5591, 0.4421, 0.5084], ["O", 0.5889, 0.4476, 0.8952], ["Si", 0.2794, 0.0287, 0.8896], ["Ca", 0.7001, 0.8603, 0.4869], ["O", 0.0071, 0.5457, 0.8963], ["Si", 0.1612, 0.7697, 0.5392], ["Si", 0.0138, 0.0039, 0.7531], ["O", 0.1813, 0.3398, 0.6887], ["O", 0.871, 0.4923, 0.9583], ["O", 0.5907, 0.907, 0.8288], ["O", 0.3668, 0.9408, 0.9782], ["Ca", 0.7901, 0.9385, 0.8046], ["O", 0.7174, 0.122, 0.7958], ["O", 0.1674, 0.2939, 0.4514], ["O", 0.3764, 0.0218, 0.5639], ["O", 0.9225, 0.6771, 0.6631], ["O", 0.0913, 0.5988, 0.4306], ["O", 0.1216, 0.4505, 0.9549], ["Ca", 0.5022, 0.7304, 0.5605], ["O", 0.4278, 0.8516, 0.4283], ["Si", 0.3209, 0.5705, 0.7438], ["O", 0.3079, 0.6766, 0.4542], ["O", 0.1189, 0.6325, 0.5261], ["O", 0.9136, 0.355, 0.6819], ["O", 0.3313, 0.6587, 0.7819], ["Ca", 0.4883, 0.3722, 0.7161], ["O", 0.5076, 0.2993, 0.8441], ["O", 0.3091, 0.1265, 0.4769], ["O", 0.2136, 0.2805, 0.6168], ["O", 0.7331, 0.5507, 0.6283], ["Ca", 0.4651, 0.2698, 0.4785], ["O", 0.6282, 0.6176, 0.9766], ["O", 0.3633, 0.3779, 0.9717], ["O", 0.3766, 0.3944, 0.4287], ["O", 0.6031, 0.0164, 0.7179], ["Ca", 0.5674, 0.6426, 0.912], ["O", 0.6558, 0.8745, 0.5568], ["Si", 0.7974, 0.8573, 0.5661], ["O", 0.0065, 0.5328, 0.8214], ["O", 0.7335, 0.0297, 0.9463], ["O", 0.9204, 0.0262, 0.6517], ["Ca", 0.126, 0.2531, 0.9192], ["O", 0.9078, 0.8698, 0.4313], ["O", 0.5056, 0.7692, 0.4936], ["Ca", 0.2898, 0.6764, 0.6671], ["Ca", 0.3909, 0.5023, 0.8248], ["Ca", 0.692, 0.5108, 0.4636], ["Ca", 0.5668, 0.0903, 0.566], ["Si", 0.3948, 0.8556, 0.941], ["Ca", 0.2328, 0.2472, 0.7431], ["Ca", 0.0069, 0.847, 0.634], ["O", 0.5683, 0.1112, 0.5013], ["Si", 0.6791, 0.1111, 0.4706], ["Ca", 0.3896, 0.8435, 0.817], ["O", 0.6791, 0.2463, 0.4501], ["O", 0.5265, 0.8875, 0.9255], ["Ca", 0.7679, 0.3233, 0.927], ["Si", 0.7911, 0.6777, 0.6417], ["O", 0.1328, 0.1153, 0.978], ["O", 0.3984, 0.7138, 0.9527], ["O", 0.6896, 0.362, 0.7007], ["O", 0.4023, 0.3944, 0.6569], ["O", 0.5795, 0.2582, 0.955], ["Ca", 0.8779, 0.2289, 0.8183], ["O", 0.0352, 0.3253, 0.863], ["O", 0.4457, 0.7541, 0.6273], ["Ca", 0.5254, 0.1013, 0.8112], ["O", 0.2145, 0.4879, 0.8617], ["O", 0.3316, 0.4311, 0.7602], ["O", 0.6382, 0.0089, 0.4382], ["O", 0.0785, 0.0677, 0.4514], ["Si", 0.0067, 0.5389, 0.9446], ["O", 0.1358, 0.8615, 0.5031], ["O", 0.6971, 0.7441, 0.6712], ["O", 0.8168, 0.7658, 0.6031], ["O", 0.8113, 0.7225, 0.7931], ["Si", 0.824, 0.396, 0.718], ["Ca", 0.251, 0.5488, 0.5726], ["Ca", 0.5786, 0.9111, 0.6592], ["O", 0.1887, 0.6051, 0.7248], ["Ca", 0.917, 0.7214, 0.8616], ["O", 0.3091, 0.013, 0.8438], ["O", 0.9435, 0.2276, 0.9473], ["O", 0.8923, 0.9343, 0.8661], ["Ca", 0.9787, 0.7266, 0.4781], ["O", 0.3285, 0.4138, 0.5279], ["O", 0.1175, 0.1687, 0.519], ["O", 0.0439, 0.6732, 0.9588]]}, "definitions": "The barrier for holes is the channel's valence edge less the insulator's, and that for electrons is the insulator's conduction edge less the channel's. By our own rule, the glass's valence edge passes over one filled level for every 20 anions, which in oxides usually puts it 0.2 to 0.7 eV under the highest, and with nitrogen can put it further. Its conduction edge passes over up to as many empty levels that are spread over fewer than ten atoms.", "run_times": ["r²SCAN and HSE06 on the channel's crystal in our DFT code (8 atoms): 49 s on 16 vCPUs (AMD EPYC).", "melt, quench and vibrations of the glass with PET-MAD, 6 runs (115 atoms): 1,193 to 2,113 s each on 4 vCPUs (Intel Xeon).", "r²SCAN relaxation of the glass in our DFT code, 6 runs (115 atoms): 186 to 749 s each on 16 vCPUs (AMD EPYC).", "levels of the glass in our DFT code, once with HSE06 and twice with dielectric-dependent PBE0, 6 runs (115 atoms): 310 to 515 s each on 16 vCPUs (AMD EPYC).", "melt and quench of the insulator on the channel with PET-MAD, 10 runs (238 atoms): 510 to 1,295 s each on 16 vCPUs (AMD EPYC, Intel Xeon).", "r²SCAN relaxation of the stack in our DFT code, 10 runs (238 atoms): 265 to 829 s each on 16 vCPUs (AMD EPYC, Intel Xeon)."]}